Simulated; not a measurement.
{"film": "amorphous In–Ga–Zn oxide (In:Ga:Zn = 2:3:1)", "defect": "one N in place of an O", "series": "N atoms in place of O in amorphous In–Ga–Zn oxide (In:Ga:Zn = 2:3:1), from site to site", "method": "Plane-wave PAW DFT in our DFT code, at the one k-point (¼, ¼, ¼) and at the film's own fixed lattice. r²SCAN found the structures, with the middle of a smooth cutoff at 330 eV in the searches and then at 540 eV. HSE06, DD-PBE0 and HISS are single points at those structures, at 510 eV. DD-PBE0 has 1/ε∞ = 0.282 of exact exchange, by the film's calculated ε∞, and HISS is a double range-separated hybrid. An even number of electrons was relaxed without spin, and then tested for a lower magnetic state in r²SCAN, but not in the hybrids. \"HSE06, relaxed\" is no single point, but has each structure converged again in HSE06. At each charge DFT relaxed starting structures about the site. Where a first round of those gave a form of the wanted sort, with an even number of electrons, a learned potential proposed more. The lowest form of that sort was taken, which needn't be the lowest in the cell. Where hops were searched, it then settled, step by step, into any lower minimum that it reaches with its charge kept, either over less than 0.2 eV or, if that minimum is no hop away, by a way no higher than its lowest hop. The film wasn't annealed about it. At −1 it's the ion N³⁻ at the chosen O's site, or within 2.5 Å of it. At 0 that N has one hole, and at +1 it's bonded to a neighbouring O, wherever the two then lie. A lone N with two holes, or one that is bonded to several O, wasn't searched. A single hole counts as trapped if two atoms have at least 0.45 of its spin in r²SCAN, by Hirshfeld's moments. r²SCAN tends to spread a hole, and to distort the film too little about it. It may find none where a hybrid would, and the hybrids' single points may bind one too weakly. That, or a missed form, would make the correlation energy U too low. A formation energy has the Fermi level at the same method's conduction edge, counts N from ½N₂ and O from ½O₂ at rest, and has Kumagai and Oba's correction for a charge's images. A level (q/q′) is the Fermi level at which those charges' lowest forms tie. Unless they say otherwise, levels are counted from the same method's conduction edge in the perfect cell, with its atoms at rest, so a positive one is in the band. The valence edge is that cell's highest filled level, and a level under it means that the holes would rather be in the band. Two charges' forms may lie at different places, and what is calculated from both then includes the energy of that move. The edges are from a 2×2×2 mesh through Γ. Electrons that spread over more than a quarter of the atoms are the band's, and give no value. Atoms' charges and spins, lengths and harmonic wavenumbers are r²SCAN's, the last with all but the defect's own atoms held. A free energy adds the ideal gases, those atoms' modes and an O₂'s spin states, less the chosen O's three modes for each O of the film that those atoms include or replace, and no other change in the film's vibrations or edges. To see whether the glass itself had relaxed, each of r²SCAN's forms was undone and relaxed, which can miss a gain. A form one hop away wasn't, and may include one. It's the end of a hop that was recorded, and others may end lower. In, Ga and Zn count as bonded to O, F or N within 2.65, 2.35 and 2.5 Å, and to Cl within 0.35 more. Two anions are bonded within 2.1 Å, or 2.3 with Cl. A metal's count of O leaves out an added O₂. Its bond to O is broken or made if it passes that length by 0.15 Å on both sides. Coordinates are in Å from the middle of the defect's anions, or from the O that has most of a lone hole, as are a form's distances to the chosen site and to other forms. The film's change leaves out any atom that is added or taken out, with its bonds.", "film's_making": "The film is modelled by 8 cubic, periodic and stoichiometric cells of 174 atoms, with no surface and no hydrogen of their own. A learned potential cooled each from a melt, at 10 K/ps from 1,900 to 700 K, at no pressure. r²SCAN relaxed the cells to zero pressure, though a cube keeps a shear stress of about 1 GPa, and aged them: it put a vacancy (neutral, and +2) or a proton at each O, or a hydride beside each metal atom, relaxed, undid that and relaxed again, and kept any form that was over 0.04 eV lower with no O–O or metal–metal bond. A wider search can still find lower ones. A sputtered or ALD film isn't made so, and its structure may differ.", "known_errors": "At 30 sites of ten such defects in three compositions, r²SCAN's search was repeated with up to twice the starts and other random shakes. Of their 55 forms, 51 kept their energy within 0.05 eV. The other four differed by 0.3 to 0.5 eV (20 to 35% of r²SCAN's mean gap), two each way, so a search can miss a lower form. In cells four times as large, relaxed again in r²SCAN at the lower cutoff and with no new search, 55 formation energies moved by 0.13 eV, and 39 levels by 0.12 (root mean squares; both about 9% of that gap). Those of charged added O, of two holes and of two trapped electrons moved by up to 0.5. At the same structures, 16 r²SCAN levels differed in VASP by 0.04 eV, and 47 formation energies by 0.08 (root mean squares; 3 and 6% of that gap). From each method's conduction edge, 27 two-electron levels of added O, and of N, F or Cl in an O's place, lay on average 0.60 eV higher in r²SCAN than in the RPA with G₀W₀'s edge, and 0.42 higher in HSE06 (20 and 14% of G₀W₀'s gap). DD-PBE0's and HISS's differed from the RPA's by 2 and 4% of it (root mean squares).", "lab_check": "No energy or level of this defect in an amorphous film was compared with a measurement, so those and their trends with composition are unchecked. In crystals, the enthalpies of making Zn₃N₂, GaN and InN from their metals' oxides and N₂, with O₂ given off, were compared with measured ones, at 298 K and with r²SCAN's harmonic modes. HSE06's were 8% too low (0.39 eV for each N; a root mean square), which misses our bar of 0.2 eV, DD-PBE0's 8%, r²SCAN's 6% and HISS's 3%. HSE06's changes between metals were off by 22% of the measured changes, within our bar of 50%. In crystalline ZnO, the (0/−1) level's depth under the conduction edge was compared with a measured optical threshold. HSE06's was 45% too shallow (0.95 eV), which misses our bar of 0.3 eV, r²SCAN's 72%, DD-PBE0's 30% and HISS's 27%, though a threshold can overstate a level's depth. There HSE06 puts most of the neutral form's hole on N, as is observed. The level's change between oxides is unchecked. HSE06's gap of amorphous InGaZnO₄ is 21% under measured ones, and DD-PBE0's and HISS's are 8 to 9% over.", "cell": {"atoms": "In24 Ga36 Zn12 O102", "side_Å": 12.95, "film's_density_g/cm³": 5.81}, "site": "cell 5, site 122 (InGa2), an O that was chosen at random, apart from its cell's others, though its defect then led to a lower form of the cell", "that_O_in_the_perfect_film": {"its_metals_(and_how_many_O_each_has)": "Ga at 1.81 Å (4 O), Ga at 1.87 Å (4 O), In at 2.25 Å (6 O)", "Bader_charge_e": -1.33, "electron's_potential_energy_over_the_mean_at_O_eV": -0.36, "atoms_within_3.5_Å_of_it_xyz": "O 0.00 0.00 0.00; Ga 1.17 -0.54 -1.27; Ga 0.65 0.01 1.75; In -2.23 0.16 -0.23; O -0.51 -1.22 2.55; O 2.43 -0.39 1.60; O -2.21 1.04 1.65; O 0.58 1.78 2.29; O 0.98 -2.36 -1.68; O -2.16 -0.29 -2.22; O -1.86 2.41 -0.65; O 1.13 0.38 -2.88; In -1.00 2.75 1.23; O 3.00 -0.69 -1.31; Ga -0.10 -2.87 1.96"}, "cell's_gap_eV": {"r²SCAN": 1.49, "HSE06": 2.59, "DD-PBE0": 3.61, "HISS": 3.57, "HSE06, relaxed": 2.63}, "calculated_static_permittivity_in_the_correction": 12.9, "charges": [{"charge": "+1", "starting_structures": "34, of which 2 shared their charge with a band, or had no bond to hold it", "it_is": "N bonded to an O", "bonds": ["O–N at 1.505 Å"], "its_anions": [{"atom": "O", "its_metals_(and_how_many_O_each_has)": "Ga at 1.92 Å (5 O), Ga at 2.35 Å (5 O)", "Bader_charge_e": -0.91}, {"atom": "N", "its_metals_(and_how_many_O_each_has)": "Ga at 1.89 Å (3 O), Ga at 1.95 Å (3 O), In at 2.30 Å (5 O)", "Bader_charge_e": -0.93}], "from_the_chosen_site_Å": 1.17, "film's_change": {"furthest_move": "O by 2.84 Å", "move_over_0.5_Å": "5 O", "bonds_broken": "5 Ga–O and 2 Zn–O", "bonds_made": "1 In–O, 4 Ga–O and 1 Zn–O"}, "atoms_within_3.5_Å_xyz": "O -0.19 -0.73 0.03; N 0.19 0.73 -0.03; Ga 1.61 0.48 -1.27; Ga 0.89 1.06 1.76; Ga 0.29 -1.73 1.59; In -2.03 1.26 -0.24; O 0.04 -0.28 2.71; O 1.52 -1.29 -1.92; Ga -2.05 -2.14 -0.21; O -3.00 -0.63 0.22; O -2.14 0.72 -2.20; O 2.70 0.63 1.61; Ga -0.05 -1.78 -2.70; O -0.85 -2.98 0.93; O -1.94 2.10 1.71; O 2.03 -2.35 1.52; O -1.66 -2.31 -2.02", "its_own_atoms'_wavenumbers_cm⁻¹": [829, 676, 565, 457, 327, 286], "highest_filled_Kohn–Sham_level,_where_it's_over_the_valence_edge_and_lies_at_the_defect,_from_the_conduction_edge_eV": {"HSE06": -2.37, "DD-PBE0": -3.37, "HISS": -3.29, "HSE06, relaxed": -2.32}, "formation_energy_eV": {"r²SCAN": 5.08, "HSE06": 5.35, "DD-PBE0": 5.84, "HISS": 6.12, "HSE06, relaxed": 5.36}, "of_which_the_images'_correction_in_r²SCAN_eV": 0.09, "to_add_for_a_free_energy_eV": {"against": "1 bar of N₂ and 0.2 bar of O₂"}}, {"charge": "0", "starting_structures": "10, of which 2 shared their charge with a band, or had no bond to hold it and 5 trapped their charge on other atoms", "its_anions": [{"atom": "N", "its_metals_(and_how_many_O_each_has)": "Ga at 1.86 Å (3 O), Ga at 1.92 Å (3 O), In at 2.26 Å (5 O)", "Bader_charge_e": -1.16, "spin": 0.79}], "atoms_with_at_least_0.1_of_the_hole's_spin": [{"atom": "N", "its_metals_(and_how_many_O_each_has)": "Ga at 1.86 Å (3 O), Ga at 1.92 Å (3 O), In at 2.26 Å (5 O)", "Bader_charge_e": -1.16, "spin": 0.79, "is_the_defect's_own_atom": true}], "from_the_chosen_site_Å": 0.05, "film's_change": {"furthest_move": "Ga by 0.12 Å"}, "atoms_within_3.5_Å_xyz": "N 0.00 0.00 0.00; Ga 1.24 -0.52 -1.29; Ga 0.70 0.04 1.79; In -2.25 0.17 -0.20; O -0.47 -1.20 2.57; O -2.23 1.08 1.70; O 0.62 1.82 2.32; O 2.49 -0.37 1.66; O 1.04 -2.34 -1.68; O -1.84 2.43 -0.61; O -2.23 -0.31 -2.18; O 1.23 0.37 -2.93; In -1.01 2.77 1.29; O 3.07 -0.68 -1.30; O 2.69 2.05 -0.48; Ga -0.07 -2.86 2.00", "formation_energy_eV": {"r²SCAN": 4.65, "HSE06": 4.71, "DD-PBE0": 4.71, "HISS": 4.76, "HSE06, relaxed": 4.71}}, {"charge": "−1", "starting_structures": "25", "it_is": "a nitride ion", "its_anions": [{"atom": "N", "its_metals_(and_how_many_O_each_has)": "Ga at 1.85 Å (3 O), Ga at 1.93 Å (3 O), Ga at 2.01 Å (3 O), In at 2.22 Å (5 O)", "Bader_charge_e": -1.62}], "from_the_chosen_site_Å": 0.7, "film's_change": {"furthest_move": "Ga by 0.84 Å", "move_over_0.5_Å": "1 Ga", "bonds_broken": "1 Ga–O", "bonds_made": "1 Ga–O"}, "atoms_within_3.5_Å_xyz": "N 0.00 0.00 0.00; Ga 1.21 -0.02 -1.40; Ga 0.71 0.72 1.64; Ga 0.06 -1.69 1.08; In -2.05 0.74 -0.46; O -0.27 -0.59 2.57; O 1.12 -1.82 -2.00; O 2.54 0.38 1.48; O -2.15 1.71 1.41; O 1.71 -2.30 1.53; O 1.03 1.06 -2.90; O -3.06 -1.13 -0.02; O -2.03 0.44 -2.53; O 0.62 2.50 2.11; O -0.93 -3.15 0.65; O 3.05 -0.04 -1.53", "its_own_atoms'_wavenumbers_cm⁻¹": [752, 580, 462], "formation_energy_eV": {"r²SCAN": 3.52, "HSE06": 3.32, "DD-PBE0": 2.93, "HISS": 3.15, "HSE06, relaxed": 3.28}, "of_which_the_images'_correction_in_r²SCAN_eV": 0.12, "to_add_for_a_free_energy_eV": {"against": "1 bar of N₂ and 0.2 bar of O₂", "100 °C": -0.04}}], "between_the_charges'_forms_in_r²SCAN_Å": {"+1 and 0": 1.1, "+1 and −1": 0.6, "0 and −1": 0.7}, "levels_from_the_conduction_edge_eV": {"(+1/−1)": {"r²SCAN": -0.78, "HSE06": -1.01, "DD-PBE0": -1.46, "HISS": -1.49, "HSE06, relaxed": -1.04}, "(+1/0)": {"r²SCAN": -0.43, "HSE06": -0.63, "DD-PBE0": -1.13, "HISS": -1.36, "HSE06, relaxed": -0.65}, "(0/−1)": {"r²SCAN": -1.13, "HSE06": -1.39, "DD-PBE0": -1.78, "HISS": -1.62, "HSE06, relaxed": -1.43}}, "those_levels_over_the_valence_edge_eV": {"(+1/−1)": {"r²SCAN": 0.71, "HSE06": 1.58, "DD-PBE0": 2.15, "HISS": 2.08, "HSE06, relaxed": 1.6}, "(+1/0)": {"r²SCAN": 1.06, "HSE06": 1.96, "DD-PBE0": 2.48, "HISS": 2.21, "HSE06, relaxed": 1.99}, "(0/−1)": {"r²SCAN": 0.36, "HSE06": 1.2, "DD-PBE0": 1.83, "HISS": 1.95, "HSE06, relaxed": 1.21}}, "correlation_energy_U,_the_second_electron's_level_less_the_first's_eV": {"r²SCAN": -0.7, "HSE06": -0.76, "DD-PBE0": -0.65, "HISS": -0.26, "HSE06, relaxed": -0.78}, "stablest_of_these_charges_at_the_conduction_edge,_before_any_hop": {"r²SCAN": "−1", "HSE06": "−1", "DD-PBE0": "−1", "HISS": "−1", "HSE06, relaxed": "−1"}, "those_methods_agree_on_it": true, "notes": ["Adding this defect and undoing it lowered the cell by 0.42 eV in r²SCAN, so the search began again from the lower cell, in which the chosen O may have moved, and all values are counted from that.", "At charge +1, a lower form was kept from the search before that. Its film's change may include the difference between the two cells."], "note_on_the_runs": "A run of rough relaxations has up to four, with the time of all and the steps of the longest.", "run_times": ["rough r²SCAN relaxations of a search, in our DFT code, 73 runs (174 atoms): 72 to 1,826 s each on 4 vCPUs (AMD EPYC, Intel Xeon).", "relaxations with a learned potential, and not DFT, 4 runs (174 atoms): 5 to 7 s each on one shared H100.", "r²SCAN relaxation and single point, in our DFT code, 5 runs (174 atoms): 199 to 610 s each on 8 vCPUs (AMD EPYC, Intel Xeon).", "single points in HSE06, DD-PBE0, HISS, with the search for lower states, in our DFT code, 4 runs (174 atoms): 39 to 94 s each on one H100.", "HSE06 relaxation and single point, in our DFT code, 4 runs (174 atoms): 23 to 45 s each on one H100.", "r²SCAN force constants by finite differences, in our DFT code, 3 runs (174 atoms): 231 to 346 s each on 8 vCPUs (AMD EPYC).", "the molecule N₂ in each method, with its modes, in our DFT code (2 atoms): 356 s on 8 vCPUs (Intel Xeon).", "the molecule O₂ in each method, in our DFT code (2 atoms): 42 s on one H200.", "single points in r²SCAN, HSE06, DD-PBE0, HISS, with the search for lower states, in our DFT code (174 atoms): 160 s on one H100.", "single points in HSE06, with the search for lower states, in our DFT code (174 atoms): 40 s on one H100."]}